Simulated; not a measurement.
{"formula": "YNiAl", "space_group": "P-62m", "property": "relaxed structure and ground state", "method": {"name": "BLYP", "program": "dft", "in_general": "The crystal is relaxed with density functional theory in a plane-wave PAW code, using BLYP, a GGA functional, with spin. DFT starts from a learned potential's guess (PET-MAD or PET-OMat) where that lies near the starting structure, and from the starting structure too where the guess goes far. A few collinear magnetic orders are tried wherever a moment survives, and the relaxation keeps the starting symmetry unless such an order lowers it. All this is at 0 K, for perfectly ordered crystals, without zero-point energy, spin–orbit coupling, a Hubbard U or long-range dispersion forces."}, "structure": {"cell": {"a": 7.142, "c": 3.861}, "sites": [["Y", "3f", 0.4169, 0, 0], ["Ni", "1a", 0, 0, 0], ["Ni", "2d", "1/3", "2/3", 0.5], ["Al", "3g", 0.7648, 0, 0.5]], "relaxed_in": "BLYP", "starting_structure": "a calculated one from the Materials Project", "before_relaxation": {"space_group": "P-62m", "cell": {"a": 6.938, "c": 3.888}, "sites": [["Y", "3f", 0.417, 0, 0], ["Ni", "1a", 0, 0, 0], ["Ni", "2d", "1/3", "2/3", 0.5], ["Al", "3g", 0.7675, 0, 0.5]]}}, "values": {"volume_Å3_per_atom": 18.95, "density_g_per_cm3": 5.1, "formation_energy_eV_per_atom": -0.681, "band_gap_eV": 0.0, "magnetic_order": "none"}, "notes_on_the_results": {"notes": ["Relaxed YNiAl: space group P-62m, 9 atoms in the primitive cell, 18.95 Å³ per atom, 5.10 g/cm³", "Neighbours: Y has 5 Ni (4 at 2.89 and 1 at 2.98 Å) and 6 Al (2 at 3.15 and 4 at 3.23 Å). Ni1 has 6 Al at 2.56 Å and 3 Y at 2.98 Å. Ni2 has 3 Al at 2.80 Å and 6 Y at 2.89 Å. Al has 4 Ni (2 at 2.56 and 2 at 2.80 Å), 2 Al at 2.91 Å and 6 Y (2 at 3.15 and 4 at 3.23 Å). The shortest Y–Y distance is 3.72 Å and Ni–Ni 3.86 Å.", "Formation energy: −0.681 eV per atom, from hcp Y (space group P6_3/mmc), ferromagnetic fcc Ni (space group Fm-3m) and fcc Al (space group Fm-3m).", "Magnetism: no moments. No lower state came from starting with parallel or opposed spins.", "Band gap (BLYP): none, so it is a metal. The density of states at the Fermi level, averaged over about 0.1 eV, is 0.90 per eV per atom."]}, "run_times": {"this_calculation": ["BLYP single point, 12 runs: from 6 s (9 atoms, 225 k-points, light settings) to 23 s (18 atoms, 5×5×5 k-mesh, spin-polarised, light settings) on 4 vCPUs (AMD EPYC), summing to 2.3 min.", "BLYP single point (18 atoms, 162 k-points, spin-polarised, light settings): 14 s on 16 vCPUs (AMD EPYC).", "BLYP relaxation, 2 runs (9 atoms): 20 s (637 k-points, 5 steps) and 21 s (270 k-points, 6 steps) on 4 vCPUs (AMD EPYC).", "BLYP single point with band energies (9 atoms, 360 k-points, bands at 128 k-points): 14 s on 4 vCPUs (AMD EPYC).", "Together these used 17 vCPU-minutes."]}}